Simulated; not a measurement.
{"formula": "Mg6Zn5", "space_group": "C2/m", "property": "optical response and colour of a metal", "method": {"name": "r²SCAN", "program": "dft", "known_error": "In our tests on 21 metals, its reflectance near 633 nm missed the measured one by 4 percentage points in the median, but by 19 to 28 in copper, TiN and AuAl₂, and in an earlier test by 38 in VN."}, "notes": ["The spectrum is that of independent particles, without local fields or spin–orbit coupling. The free electrons' damping isn't calculated, but taken as 0.1 eV. The transitions between bands are smeared by 0.1 eV, and their lifetimes, which would smooth peaks and dips, are left out.", "A reflectance is a flat surface's at normal incidence, and the colour is that of its mirror reflection in daylight. They and ε are means over polarisations. The film is free-standing and has that mean ε, and the sunlight is AM1.5G. The sphere is far smaller than the wavelength, and a value for a range is a mean over photon energy.", "The lowest plasmon is taken as the first energy at which ε₁ rises through zero with an ε₂ under 2, or under 5 if that zero is sharp. The strongest peak of energy loss can lie far higher. Over 8 eV ε₁ often grazes zero, so the plasmon can be many eV wide, and another zero could have counted. Its energy hasn't been tested against measurement."], "values": {"unscreened_plasma_energy_of_free_electrons_eV": 6.32, "least_unscreened_plasma_energy_over_polarisations_eV": 6.02, "polarisation_of_plasmon_and_onset": "none, as they are those of the mean ε", "lowest_plasmon_eV": 11.45, "interband_onset_eV": null, "reflectance_percent": {"450 nm": 79, "550 nm": 81, "633 nm": 82, "650 nm": 82}, "permittivity_at_633_nm": {"ε1": -28, "ε2": 20}, "interband_ε2": {"0.5 eV": 136, "0.75 eV": 93, "1 eV": 70, "1.25 eV": 48, "1.5 eV": 32, "2 eV": 18, "3 eV": 7.3, "5 eV": 1.5}, "plasmonic_quality_−ε1/ε2_at_633_nm": 1.4, "colour_CIELAB": {"L*": 92, "a*": 0, "b*": 1, "C*": 1}, "sunlight_absorbed_by_an_opaque_piece_percent": 18, "daylight_through_a_10_nm_film_percent": 18, "width_of_hyperbolic_range_eV": 0.0, "absorption_of_a_small_sphere_in_water_um2_per_um3": {"400 to 700 nm": 8.1, "700 to 1350 nm": 1.8}, "mean_interband_ε2_from_800_to_2500_nm": 71}, "structure": {"cell": {"a": 14.077, "b": 6.53, "c": 4.591, "beta": 105.56}, "sites": [["Mg", "4g", 0, 0.2606, 0], ["Mg", "8j", 0.1581, 0.2585, 0.6291], ["Zn", "2c", 0, 0, 0.5], ["Zn", "4i", 0.1709, 0, 0.1313], ["Zn", "4i", 0.324, 0, 0.8607]], "relaxed_in": "r²SCAN", "starting_structure": "a calculated one from the Alexandria database"}, "ground_state": {"method": "r²SCAN", "program": "dft", "energy_above_hull_meV_per_atom": 65, "magnetic_order": "none"}, "notes_on_the_results": {"notes": ["The free electrons' plasma energy is 6.32 eV (6.5 along b, 6.4 at 31° from c and 6.0 at 16° from a). With the transitions between bands, the lowest plasmon lies at 11.45 eV, where the mean ε₁ rises through zero and ε₂, with the free electrons' part, is 0.33.", "The mean ε₂ of the transitions between bands is already over 1 at 0.3 eV, the lowest energy that is looked at, so no onset is given. A clear window, in which it stays under 1 just above the plasmon, is looked for only where the plasmon lies under 5 eV.", "The absorption of a small sphere of it in water has no strong, clear peak between 0.5 and 5 eV, but rises to 146 μm² per μm³ by 5 eV. The sphere's plasmon needs ε₁ near −3.5 and a small ε₂."]}, "run_times": {"this_property": ["r²SCAN single point with independent-particle optics (11 atoms, 320 k-points, 160-point k-mesh for the optics, 122 bands, k·p interpolation between the k-points): 61 s on 16 vCPUs (AMD EPYC)."]}}